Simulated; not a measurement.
{"formula": "Ti2Rh6B", "space_group": "Fm-3m", "property": "orbital make-up of the electronic states", "method": {"name": "r²SCAN, with Löwdin's projections of the states", "program": "our DFT code", "known_error": "In our tests on 61 crystals, our DFT code and VASP agreed within 0.05 eV on a centre and 1 point on a share nine times in ten, but another choice of orbitals often changes a share by 10 to 60% of itself, and typically moves a centre by 0.1 eV, or by 0.3 for an early metal's d and 0.7 for a metal's p."}, "notes": ["Our DFT code projects the states on free atoms' orbitals, made orthogonal by Löwdin's method, and our own script averages over energy, so counts and shares are approximate.", "A shell's centre is the mean energy of the middle 80% of its filled states, over all its element's atoms, and its marks are the means around their 10% and 90% points. Its count includes its share of the bonds, so a formally empty shell has one too.", "Energies are from the Fermi level, and states are counted down to −12 eV, or −17 for Ti 3d and B 2p. A shell may have gaps between its marks, so its centre is a mean and needn't be a level. Weight in a distant band can pull a mark far out, and the centre too.", "Densities of states are of both spins, and are converged to about 5%, except beside narrow peaks and in dips. Those at the Fermi level are averaged over about 0.1 eV, so beside a steep edge they take in its tail.", "The rest of the states lies in shells that aren't named, such as most elements' outer s, or in no orbital, as between the atoms. Most metals' empty p shells aren't projected on, so their neighbours' counts and shares take in part of that weight."], "structure": {"cell": {"a": 7.835}, "sites": [["Ti", "8c", 0.25, 0.25, 0.25], ["Rh", "24e", 0.2582, 0, 0], ["B", "4a", 0, 0, 0]], "relaxed_in": "r²SCAN", "starting_structure": "a calculated one from the Materials Project"}, "values": {"filled_shells": {"Ti 3d": {"electrons_per_atom": 2.7, "centre_eV": -2.51, "lower_mark_eV": -4.9, "upper_mark_eV": -0.8}, "Rh 4d": {"electrons_per_atom": 8.2, "centre_eV": -3.14, "lower_mark_eV": -5.4, "upper_mark_eV": -1.1}, "B 2p": {"electrons_per_atom": 2.4, "centre_eV": -5.26, "lower_mark_eV": -6.7, "upper_mark_eV": -1.7}}, "states_at_the_fermi_level_per_eV_per_atom": 0.56, "mean_states_per_eV_per_atom_in_ranges_from_the_fermi_level": {"−1.5 to 0 eV": 0.82, "−0.3 to 0 eV": 0.47, "0 to 0.3 eV": 0.64, "0 to 1.5 eV": 0.92}, "shares_at_the_fermi_level_percent": {"Rh 4d": 85, "Ti 3d": 8, "B 2p": 1, "the rest": 6}, "states_at_the_fermi_level_per_eV_per_atom_of_its_element": {"Ti 3d": 0.2, "Rh 4d": 0.71, "B 2p": 0.073}}, "ground_state": {"method": "r²SCAN", "program": "our DFT code", "energy_above_hull_meV_per_atom": 0, "magnetic_order": "none"}, "notes_on_the_results": {"notes": ["Within 1.5 eV of the Fermi level the density of states, per eV and atom and averaged over about 0.1 eV, is highest (2.02) at +1.25 eV. Within 1.5 eV of the Fermi level it is lowest (0.17) at +0.70 eV."]}, "run_times": {"this_property": ["Our DFT code, r²SCAN single point with density of states (9 atoms, 8×8×8 k-mesh, 15×15×15 k-mesh for the density of states): 17 s on 4 vCPUs (AMD EPYC)."]}}